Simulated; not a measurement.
{"formula": "K3H2I", "space_group": "P-3m1", "property": "refractive index and optical absorption", "method": {"name": "r²SCAN with spin–orbit coupling, by independent particles, with the shift that would give HSE06's gap without the coupling, and without excitons, local fields or phonons", "program": "dft", "known_error": "In our tests it missed 15 measured gaps of compounds of Tl, Pb or Bi by 0.4 eV on average, mostly too low, and eight refractive indices were 4% too high."}, "notes": ["Each transition is smeared by 0.1 eV, which limits how well an onset is placed.", "The onsets rest on HSE06's gap, which is too narrow in such halides, and leave out excitons, which lower a real edge and so take back part of that error. In our tests on five, that gap lay from 1.5 eV under the measured edge of absorption to 0.3 above it.", "The remaining notes are on the crystal's structure and ground state.", "The gap in r²SCAN+rVV10 is typically 20 to 30% too narrow, by our tests.", "With spin–orbit coupling a gap in r²SCAN+rVV10 is usually too narrow, so it needn't be nearer the real one than the gap without."], "structure": {"cell": {"a": 4.348, "c": 10.695}, "sites": [["K", "1a", 0, 0, 0], ["K", "2d", "1/3", "2/3", 0.2851], ["H", "2d", "1/3", "2/3", 0.858], ["I", "1b", 0, 0, 0.5]], "relaxed_in": "r²SCAN+rVV10", "starting_structure": "a calculated one from the Open Quantum Materials Database"}, "values": {"refractive_index_at_long_wavelengths": 1.67, "electronic_permittivity": 2.79, "refractive_index_at_589_nm": 1.72, "refractive_index_at_589_nm_by_polarisation": {"across c": 1.71, "along c": 1.73}, "birefringence_at_long_wavelengths": 0.024, "birefringence_at_589_nm": 0.027, "abbe_number": 21, "onset_of_direct_absorption_at_1_per_μm_eV": 4.54, "onset_above_band_gap_eV": 0.34, "onset_of_direct_absorption_at_10_per_μm_eV": 4.73, "direct_absorption_at_589_nm_per_μm": 0, "efficiency_of_an_ideal_solar_cell_0.5_μm_thick_by_direct_absorption_percent": 0.0}, "ground_state": {"method": "r²SCAN+rVV10", "program": "dft", "energy_above_hull_meV_per_atom": 55, "magnetic_order": "none"}, "notes_on_the_results": {"notes": ["Every transition is moved up by 0.52 eV, which without the coupling would make the least direct gap 4.64 eV, as in HSE06. The coupling narrows r²SCAN's least direct gap by 0.31 eV, to 3.82 eV, which the shift makes 4.33 eV. It narrows r²SCAN's band gap by 0.32 eV, and the same change turns the 4.52 eV in HSE06 into 4.20 eV.", "The polarisations' onsets lie close together: their spread, from where one reaches 1 per μm to where all do, is 0.05 eV.", "Up to 11 eV, the mean ε₂, smoothed by 0.1 eV, has peaks of 3.5 at 6.2 eV and 3.6 at 8.5 eV.", "Without the coupling, by the same functional and shift, absorption would reach 1 per μm at 4.64 eV, which is 0.12 eV above its band gap of 4.52 eV; the index at 589 nm would be 1.71; the Abbe number would be 21.0; a film's efficiency would be 0.0%."]}, "run_times": {"this_property": ["r²SCAN single point, 2 runs (6 atoms): 5 s (81 k-points) and 9 s (243 k-points) on 4 vCPUs (Intel Xeon).", "r²SCAN single point with band energies, 2 runs (6 atoms, 81 k-points): 6 s (bands at 11 k-points) and 10 s (bands at 58 k-points) on 4 vCPUs (Intel Xeon).", "HSE06 single point with band energies (6 atoms, 36 k-points, bands at 4 k-points): 11 s on 16 vCPUs (Intel Xeon).", "r²SCAN+SOC single point with band energies (6 atoms, 81 k-points, with a search for the band edges over many further k-points): 11 s on 16 vCPUs (Intel Xeon).", "r²SCAN+SOC single point with independent-particle optics (6 atoms, 72 k-points, 9,000-point k-mesh for the optics, 110 bands): 2.8 min on 16 vCPUs (Intel Xeon).", "r²SCAN single point with independent-particle optics (6 atoms, 72 k-points, 9,000-point k-mesh for the optics, 55 bands): 30 s on 16 vCPUs (Intel Xeon).", "r²SCAN single point with independent-particle optics (6 atoms, 144 k-points, 55 bands, k·p interpolation between the k-points): 26 s on 4 vCPUs (Intel Xeon).", "Together these used 62 vCPU-minutes."]}}